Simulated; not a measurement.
{"formula": "La8CoGa2", "space_group": "C2/m", "property": "orbital make-up of the electronic states", "method": {"name": "r²SCAN, with Löwdin's projections of the states", "program": "our DFT code", "known_error": "In our tests on 61 crystals, our DFT code and VASP agreed within 0.05 eV on a centre and 1 point on a share nine times in ten, but another choice of orbitals often changes a share by 10 to 60% of itself, and typically moves a centre by 0.1 eV, or by 0.3 for an early metal's d and 0.7 for a metal's p."}, "notes": ["Our DFT code projects the states on free atoms' orbitals, made orthogonal by Löwdin's method, and our own script averages over energy, so counts and shares are approximate.", "A shell's centre is the mean energy of the middle 80% of its filled states, over all its element's atoms, and its marks are the means around their 10% and 90% points. Its count includes its share of the bonds, so a formally empty shell has one too.", "Energies are from the Fermi level, and states are counted down to −12 eV, or −17 for La 5d, Ga 4s and Ga 4p. A shell may have gaps between its marks, so its centre is a mean and needn't be a level. Weight in a distant band can pull a mark far out, and the centre too.", "Densities of states are of both spins, and are converged to about 5%, except beside narrow peaks and in dips. Those at the Fermi level are averaged over about 0.1 eV, so beside a steep edge they take in its tail.", "The rest of the states lies in shells that aren't named, such as most elements' outer s, or in no orbital, as between the atoms. Most metals' empty p shells aren't projected on, so their neighbours' counts and shares take in part of that weight.", "The d shell of La is wide enough to take in part of the neighbours' states, so its weight in the filled states and at the Fermi level can be too high.", "The f shell of La is empty in the free atom, so its count is mixed in from other states, and its weight in the filled states and at the Fermi level depends much on the projection.", "The remaining notes are on the crystal's structure and ground state.", "r²SCAN puts the magnetic metals Cr, Fe and Co too low in energy beside many of their compounds, so one that has been made can seem unstable, most of all where that element is among its competing phases.", "r²SCAN can give a metal moments that are too large, or that the real one lacks, and can choose the wrong order."], "values": {"filled_shells": {"La 5d": {"electrons_per_atom": 2.3, "centre_eV": -1.29, "lower_mark_eV": -3.6, "upper_mark_eV": -0.3}, "La 4f": {"electrons_per_atom": 0.1, "centre_eV": -0.91, "lower_mark_eV": -2.4, "upper_mark_eV": -0.2}, "Co 3d": {"electrons_per_atom": 7.8, "centre_eV": -1.94, "lower_mark_eV": -2.9, "upper_mark_eV": -0.9}, "Ga 4s": {"electrons_per_atom": 1.2, "centre_eV": -5.86, "lower_mark_eV": -6.1, "upper_mark_eV": -5.3}, "Ga 4p": {"electrons_per_atom": 2.1, "centre_eV": -1.37, "lower_mark_eV": -2.2, "upper_mark_eV": -0.5}}, "states_at_the_fermi_level_per_eV_per_atom": 0.8, "mean_states_per_eV_per_atom_in_ranges_from_the_fermi_level": {"−1.5 to 0 eV": 1.15, "−0.3 to 0 eV": 0.92, "0 to 0.3 eV": 0.87, "0 to 1.5 eV": 1.39}, "shares_at_the_fermi_level_percent": {"La 5d": 70, "La 4f": 8, "Ga 4p": 6, "Co 3d": 5, "the rest": 10}, "states_at_the_fermi_level_per_eV_per_atom_of_its_element": {"La 5d": 0.77, "La 4f": 0.092, "Co 3d": 0.46, "Ga 4s": 0.021, "Ga 4p": 0.24}}, "structure": {"cell": {"a": 19.364, "b": 5.13, "c": 6.9, "beta": 106.5}, "sites": [["La", "4i", 0.0889, 0, 0.4405], ["La", "4i", 0.1564, 0, 0.9655], ["La", "4i", 0.2875, 0, 0.7108], ["La", "4i", 0.483, 0, 0.2024], ["Co", "2a", 0, 0, 0], ["Ga", "4i", 0.3213, 0, 0.2828]], "relaxed_in": "r²SCAN", "starting_structure": "a calculated one from the Alexandria database"}, "ground_state": {"method": "r²SCAN", "program": "our DFT code", "energy_above_hull_meV_per_atom": 37, "magnetic_order": "ferromagnetic"}, "notes_on_the_results": {"notes": ["Within 1.5 eV of the Fermi level the density of states, per eV and atom and averaged over about 0.1 eV, is highest (2.17) at the upper end of that range. Within 1.5 eV of the Fermi level it is lowest (0.80) at the Fermi level."]}, "run_times": {"this_property": ["Our DFT code, r²SCAN single point with density of states (11 atoms, 294 k-points, 1,690-point k-mesh for the density of states, spin-polarised): 6.0 min on 16 vCPUs (AMD EPYC)."]}}